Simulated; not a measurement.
{"film": "amorphous In–Ga–Zn oxide (In:Ga:Zn = 4:1:1)", "defect": "one H in an oxygen vacancy", "method": "Plane-wave PAW DFT in VASP 6.6.1, with the potentials In_d, Ga_d_GW, Zn, O and H, at 450 eV, in a periodic amorphous cell of about 72 metal atoms, made self-consistent at the one k-point (¼, ¼, ¼). Each run begins with a rough one in PBEsol, which in a charged cell gives a BRMIX warning, as it starts from neutral atoms. Every run is a single point at a structure that r²SCAN relaxed in our DFT code, in a cell that a learned potential had quenched. A defect's structure is a minimum from a search about one site. It needn't be the lowest there, nor its charge the stable one. The cell has one defect for about 100 O, and a uniform background cancels any charge. Its O are matched to the perfect film's by the least movement, which also names any vacant site, and a distance from the defect is from the nearest of that site and its H. r²SCAN and LAK are meta-GGAs, and HSE06 is a screened hybrid. A hyperfine coupling, as ESR or ENDOR sees it, is between the cell's one unpaired electron and a nucleus, with the atoms at rest, scalar relativity and no spin–orbit coupling. It has an isotropic (Fermi contact) part and a dipolar one, and its principal values include both. The core's polarisation is included for O, and left out for the metals. The nuclear g-factors are 5.586 for ¹H, −0.758 for ¹⁷O, 1.231 for ¹¹⁵In, 1.344 for ⁶⁹Ga and 0.350 for ⁶⁷Zn, from PySCF's table. An atom's spin is that within its own sphere, so the atoms' spins add up to less than one, and H's small sphere holds only about 37% of a neutral H atom's. The spread is the share of the atoms over which the spin lies, by the participation ratio of their spins' sizes. The pattern's standard deviation is that in field of all the ESR lines together, resolved splittings included, from the couplings of all the cell's In, Ga and H, taken as those isotopes, over all directions, at a g of 2 and in a much greater field. It isn't one line's width, and where one nucleus gives most of it, ESR may see separate lines. In, Ga and Zn count as bonded to O within 2.65, 2.35 and 2.5 Å, and to H within 2.45, 2.2 and 2.25, and H to O within 1.3.", "film's_making": "The film is modelled by 7 cubic, periodic and stoichiometric cells of 174 atoms, with no surface and no hydrogen of their own. A learned potential cooled each from a melt, at 10 K/ps from 1,900 to 700 K, at no pressure. 1 more of this film's cells was dropped for beginning to crystallise. r²SCAN relaxed the cells to zero pressure, though a cube keeps a shear stress of about 1 GPa, and aged them: it put a vacancy (neutral, and +2) or a proton at each O, or a hydride beside each metal atom, relaxed, undid that and relaxed again, and kept any form that was over 0.04 eV lower with no O–O or metal–metal bond. A wider search can still find lower ones. A sputtered or ALD film isn't made so, and its structure may differ.", "known_errors": "Such a form is almost never the stable one, and many sites have none. Of about 2,100, 99% lay over the mean of the two neighbouring charges in HSE06, and a neutral H atom by 1.7 to 3.2 eV. In eight small radicals in r²SCAN, each element's largest principal values were on average within 3% of those of PySCF with all electrons. In another, whose spin lies in a p orbital of O, r²SCAN's isotropic part there was 50% too large, and HSE06's 4%. At a Zn with spin in its d shell, the core's term that is left out can exceed the isotropic coupling. In six defects' cells in r²SCAN, four k-points moved the largest isotropic coupling by at most 3%, though in three the gap closed, so a larger cell, which wasn't tried, might not hold the electron so. LAK's and HSE06's values are at r²SCAN's structure, and would differ at their own. No second code has repeated a film.", "lab_check": "Against the largest principal values at ten nuclei, of interstitial Zn in ZnSe, H in CaF₂, muonium in MgO and the radicals ZnH, GaO and InO, HSE06's median miss was 5%, with eight within 30%, which passes our bars of 15% and three quarters. r²SCAN's was 5%, and LAK's 6%. But the only Ga and In among them, in GaO and InO, were 46 and 68% too small in HSE06, 30 and 44% in r²SCAN, and 10 and 12% in LAK. We found no measured coupling of a vacancy, or in a film.", "series": "Hyperfine couplings: single H atoms in oxygen vacancies in amorphous In–Ga–Zn oxide (In:Ga:Zn = 4:1:1)", "cell": {"name": "cell 1, site 140", "atoms_with_no_defect": "In48 Ga12 Zn12 O102", "side_Å": 13.16, "film's_density_g/cm³": 6.37}, "charge": "0", "hydrogen_is": "H on metal", "metals_about_the_vacant_site_in_the_perfect_film": "InGa2", "atoms_within_4_Å_of_the_defect_or_described_below,_by_their_numbers_in_this_cell,_xyz_in_Å": "the vacant site: -2.88 -2.13 2.19; H 173: 0.00 0.00 0.00; Ga 50: -1.56 -0.64 -0.58; In 5: 1.07 0.07 1.49; In 9: -1.38 -1.90 3.26; Zn 66: -4.22 -3.21 3.14; In 15: -4.27 -0.50 1.11; O 144: -5.29 -1.72 2.58; O 161: -0.90 -0.07 -2.30; O 114: -2.19 0.16 1.16; In 40: -2.43 -4.12 0.74; O 115: -1.36 -2.37 0.07; O 139: 1.39 -1.70 -1.54; O 129: -4.35 -4.37 1.60; Ga 48: 0.86 -0.44 -2.71; O 169: 0.81 2.17 1.72; Ga 51: -1.83 1.97 1.13; O 97: 1.63 -2.12 1.26; O 88: -1.03 2.83 -0.32; O 103: 3.05 0.24 0.58; O 111: -0.14 -0.26 3.22; O 91: -1.90 -1.69 5.33; In 33: 0.56 -3.32 -0.32; O 150: -5.43 -2.01 -0.11; O 122: -4.15 -3.87 4.88; O 168: 2.20 0.87 -2.54; O 127: -0.05 -3.43 3.79; O 159: -3.40 -0.52 -0.99; O 131: -4.65 1.04 2.79; In 26: 3.23 -1.76 -0.48; O 165: -0.50 -4.75 1.00; In 34: 0.75 3.82 0.37; In 41: -6.57 -3.21 1.19; O 137: -4.62 -0.76 5.50", "about_this_form": ["This form is a minimum in r²SCAN, but not in HSE06. Relaxing it in HSE06 in our DFT code led to another structure, with a move of 0.7 Å and a formation energy about 0.2 eV lower. All values here, HSE06's included, are at r²SCAN's structure."], "electrons": "one more than O²⁻, OH⁻, H⁻ and H₂ need", "spin's_spread": {"r²SCAN": 0.044, "LAK": 0.041, "HSE06": 0.036}, "atom_with_the_most_spin_in_its_sphere": {"r²SCAN": "In 9", "LAK": "In 9", "HSE06": "In 9"}, "nuclei,_which_are_any_H_and_the_atoms_with_the_most_spin_or_contact_density": [{"nucleus": "¹H of atom 173", "neighbours_(and_how_many_O_each_metal_has)": "Ga at 1.79 Å (4 O), In at 1.84 Å (5 O); nearest O at 2.47 and 2.49 Å", "spin_in_s,_p_and_d": {"r²SCAN": "0.002 0.000 0.000", "LAK": "0.002 0.000 0.000", "HSE06": "0.002 0.000 0.000"}, "isotropic_coupling_MHz": {"r²SCAN": 9.1, "LAK": 7.1, "HSE06": 8.0}, "principal_values_MHz": {"r²SCAN": [8.3, 8.6, 10.4], "LAK": [6.3, 6.6, 8.4], "HSE06": [7.2, 7.4, 9.3]}}, {"nucleus": "¹¹⁵In of atom 9", "neighbours": "O at 2.05, 2.09 and 2.14 Å; nearest metal Zn at 3.14 Å", "from_the_defect_Å": 1.86, "in_the_perfect_film": "O at 2.03, 2.05, 2.08 and 2.08 Å; nearest metal Zn at 3.25 Å", "moved_from_there_Å": 0.26, "spin_in_s,_p_and_d": {"r²SCAN": "0.113 0.093 -0.001", "LAK": "0.122 0.102 -0.005", "HSE06": "0.133 0.094 0.001"}, "isotropic_coupling_MHz": {"r²SCAN": 3457, "LAK": 3576, "HSE06": 3703}, "principal_values_MHz": {"r²SCAN": [3360, 3367, 3644], "LAK": [3473, 3480, 3775], "HSE06": [3598, 3606, 3906]}}, {"nucleus": "¹⁷O of atom 127", "neighbours_(and_how_many_O_each_metal_has)": "Zn at 1.97 Å (4 O), In at 2.09 Å (5 O), In at 2.09 Å (3 O)", "from_the_defect_Å": 3.5, "in_the_perfect_film": "Zn at 1.98 Å (4 O), In at 2.05 Å (4 O), In at 2.09 Å (5 O)", "moved_from_there_Å": 0.14, "spin_in_s,_p_and_d": {"r²SCAN": "0.004 0.063 0.000", "LAK": "0.004 0.065 0.000", "HSE06": "0.005 0.061 0.000"}, "isotropic_coupling_MHz": {"r²SCAN": -35.3, "LAK": -37.3, "HSE06": -36.1}, "principal_values_MHz": {"r²SCAN": [-22.9, -23.3, -59.7], "LAK": [-25.3, -25.9, -60.6], "HSE06": [-23.9, -24.2, -60.2]}}, {"nucleus": "¹⁷O of atom 91", "neighbours_(and_how_many_O_each_metal_has)": "Zn at 1.95 Å (4 O), Zn at 1.99 Å (5 O), Zn at 2.13 Å (4 O), In at 2.14 Å (3 O)", "from_the_defect_Å": 3.32, "in_the_perfect_film": "Zn at 1.97 Å (4 O), Zn at 1.97 Å (5 O), In at 2.08 Å (4 O), Zn at 2.14 Å (4 O)", "moved_from_there_Å": 0.21, "spin_in_s,_p_and_d": {"r²SCAN": "0.004 0.057 0.000", "LAK": "0.004 0.059 0.000", "HSE06": "0.004 0.056 0.000"}, "isotropic_coupling_MHz": {"r²SCAN": -30.4, "LAK": -33.2, "HSE06": -31.9}, "principal_values_MHz": {"r²SCAN": [-19.0, -19.2, -52.9], "LAK": [-22.4, -22.6, -54.5], "HSE06": [-20.6, -20.9, -54.2]}}, {"nucleus": "⁶⁷Zn of atom 66", "neighbours": "O at 1.87, 1.91 and 1.93 Å; nearest metal In at 3.05 Å", "from_the_defect_Å": 1.96, "in_the_perfect_film": "O at 1.89, 1.95, 1.98 and 2.06 Å; nearest metal In at 3.02 Å", "moved_from_there_Å": 0.17, "spin_in_s,_p_and_d": {"r²SCAN": "0.002 0.016 0.019", "LAK": "0.000 0.015 0.020", "HSE06": "0.003 0.016 0.016"}, "isotropic_coupling_MHz": {"r²SCAN": 7.4, "LAK": -1.0, "HSE06": 11.4}, "principal_values_MHz": {"r²SCAN": [0.7, 3.2, 18.3], "LAK": [-5.5, -8.1, 10.8], "HSE06": [5.1, 7.1, 21.9]}}, {"nucleus": "¹¹⁵In of atom 40", "neighbours": "O at 2.04, 2.07, 2.13 and 2.15 Å; nearest metal Zn at 3.14 Å", "from_the_defect_Å": 2.51, "in_the_perfect_film": "O at 2.07, 2.10, 2.18, 2.19 and 2.27 Å; nearest metal Zn at 3.02 Å", "moved_from_there_Å": 0.32, "spin_in_s,_p_and_d": {"r²SCAN": "-0.001 0.000 0.004", "LAK": "-0.003 -0.002 0.005", "HSE06": "-0.001 0.000 0.004"}, "isotropic_coupling_MHz": {"r²SCAN": -36.7, "LAK": -70.4, "HSE06": -38.0}, "principal_values_MHz": {"r²SCAN": [-25.9, -40.5, -43.8], "LAK": [-59.1, -74.2, -77.8], "HSE06": [-25.5, -43.0, -45.6]}}, {"nucleus": "¹¹⁵In of atom 15", "neighbours": "O at 2.15, 2.16, 2.18, 2.26, 2.28 and 2.31 Å; nearest metal In at 3.14 Å", "from_the_defect_Å": 2.4, "in_the_perfect_film": "O at 2.15, 2.18, 2.20, 2.22, 2.23 and 2.31 Å; nearest metal Zn at 3.14 Å", "moved_from_there_Å": 0.26, "spin_in_s,_p_and_d": {"r²SCAN": "-0.001 -0.001 0.001", "LAK": "-0.002 -0.002 0.001", "HSE06": "-0.001 -0.001 0.001"}, "isotropic_coupling_MHz": {"r²SCAN": -33.3, "LAK": -38.3, "HSE06": -30.5}, "principal_values_MHz": {"r²SCAN": [-32.0, -33.4, -34.4], "LAK": [-36.9, -38.4, -39.8], "HSE06": [-28.8, -30.9, -31.8]}}], "ESR_pattern's_standard_deviation_mT": {"whole": {"r²SCAN": 355.0, "LAK": 367.3, "HSE06": 380.3}, "without_the_nucleus_that_adds_most": {"r²SCAN": 6.1, "LAK": 8.6, "HSE06": 5.9}}, "run_times": ["r²SCAN single point with spin, and hyperfine couplings, in VASP (174 atoms): 2,325 s on 16 vCPUs (AMD EPYC).", "LAK single point with spin, and hyperfine couplings, in VASP (174 atoms): 2,256 s on 16 vCPUs (Intel Xeon).", "HSE06 single point with spin, and hyperfine couplings, in VASP (174 atoms): 4,115 s on 32 vCPUs (Intel Xeon)."]}